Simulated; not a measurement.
{"formula": "NaZnCrO4", "space_group": "I-4", "property": "refractive index and optical absorption", "method": {"name": "r²SCAN+U by independent particles, moved to HSE06's gap, without excitons, local fields, phonons or spin–orbit coupling", "program": "dft", "known_error": "We have no test on magnets, and in our tests on 54 other crystals with direct gaps over 1.2 eV, it missed the refractive index measured below the gap by 3% on average."}, "notes": ["The onsets share the error of HSE06's gap. In our tests on 44 magnetic insulators of 3d metals, HSE06 missed the measured gap, mostly an edge of absorption, by 0.7 eV on average, and was usually too wide.", "Coordinates of k are in the reciprocal axes of the conventional cell.", "The remaining notes are on the crystal's structure and ground state.", "r²SCAN+U can choose the wrong magnetic order, or give one to a crystal that really has none."], "caution": "Some of these results are doubtful; see the notes after them.", "structure": {"cell": {"a": 5.17, "c": 7.911}, "sites": [["Na", "2a", 0, 0, 0], ["Zn", "2b", 0, 0, 0.5], ["Cr", "2c", 0, 0.5, 0.25], ["O", "8g", 0.1565, 0.284, 0.3755]], "relaxed_in": "r²SCAN+U (U = 1 eV on Cr)", "starting_structure": "a calculated one from the Alexandria database"}, "values": {"refractive_index_at_long_wavelengths": 1.82, "electronic_permittivity": 3.32, "refractive_index_at_589_nm": 1.89, "refractive_index_at_589_nm_by_polarisation": {"across c": 1.91, "along c": 1.86}, "birefringence_at_long_wavelengths": 0.028, "birefringence_at_589_nm": 0.049, "abbe_number": null, "onset_of_direct_absorption_at_1_per_μm_eV": 2.61, "onset_above_band_gap_eV": 0.27, "onset_of_direct_absorption_at_10_per_μm_eV": 3.99, "direct_absorption_at_589_nm_per_μm": 0, "efficiency_of_an_ideal_solar_cell_0.5_μm_thick_by_direct_absorption_percent": 6.4}, "ground_state": {"method": "r²SCAN+U", "program": "dft", "energy_above_hull_meV_per_atom": 121, "magnetic_order": "ferromagnetic", "kind_of_order_is_decided_in_this_method": false}, "notes_on_the_results": {"notes": ["Every transition is moved up by 1.76 eV, which makes the least direct gap 2.59 eV, as in HSE06. The band gap in HSE06 is 2.35 eV, and without phonons nothing is absorbed between the two.", "The transition across r²SCAN+U's least direct gap, at the zone-boundary point k = (0.5, 0.5, 0), is forbidden or nearly so: its Kane energy 2|p|²/m is under 0.01 eV. No transition at that point up to 3.0 eV higher has a mean Kane energy of 1 eV.", "The polarisations' onsets lie close together: their spread, from where one reaches 1 per μm to where all do, is 0.01 eV.", "Up to 10 eV, the mean ε₂, smoothed by 0.1 eV, has 6 peaks, of which the lowest in energy and the most prominent are 0.76 at 2.8 eV, 1.9 at 4.8 eV, 5.5 at 7.5 eV and 4.7 at 8.0 eV.", "The mean index rises by 0.1202 from 656 to 486 nm, for an Abbe number of 7.4, which doesn't count, since the crystal absorbs at or near those wavelengths.", "Sunlight (AM1.5G) offers 8.3 mA/cm² above the band gap of 2.35 eV, of which a film 500 nm thick on a mirror, with no reflection at its front, absorbs 3.5 by direct transitions. With only the radiative loss of a perfect absorber with that gap, a film's efficiency would be 6.4%. That is as uncertain as the absorption near the edge.", "The shift exceeds the gap that it corrects, so the strength of the absorption near the edge is uncertain. Where that absorption is strong, the index is uncertain too, even at long wavelengths. In a magnet one shift for all transitions is crude, and those within an ion's own shell, which colour many such crystals, are missing.", "The remaining notes are on the crystal's structure and ground state.", "The magnetic order is undecided, since the lowest states are too close to rank with confidence.", "The gap depends on the order: in r²SCAN+U and on the same k-points, another state, with opposed spins and no net moment, has a gap that is 0.11 eV wider.", "In our tests on oxides of tetravalent or pentavalent Cr, so narrow a gap in r²SCAN with a U was typically a quarter of HSE06's. So it may be several times too narrow, though the only one that we could set against measurement was too wide."]}, "run_times": {"this_property": ["HSE06 single point (7 atoms, 4×4×4 k-mesh, spin-polarised): 40 s on 16 vCPUs (Intel Xeon).", "r²SCAN+U single point with independent-particle optics (7 atoms, 400 k-points, 200-point k-mesh for the optics, 58 bands, k·p interpolation between the k-points, spin-polarised): 63 s on 4 vCPUs (Intel Xeon).", "r²SCAN+U single point with independent-particle optics (7 atoms, 400 k-points, 1 k-point for the optics, 15 empty bands, spin-polarised): 64 s on 4 vCPUs (Intel Xeon).", "Together these used 19 vCPU-minutes."]}}